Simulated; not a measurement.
{"formula": "CsCuThSe3", "space_group": "Cmcm", "property": "relaxed structure and formation energy", "method": {"name": "r²SCAN+rVV10", "program": "our DFT code"}, "notes": ["A learned potential took the relaxation's first steps, and DFT finished it. No distortion of lower symmetry was looked for, except any that an order of spins or orbitals brings, so the crystal may be unstable against one.", "The values with spin–orbit coupling rest on a further run, with no atom moved. All the others leave it out. In our tests on ThN and ThTe, the coupling raised the formation energy by 0.01 eV per atom in our DFT code, but by 0.06 and 0.03 in VASP.", "The hull is built from a list of measured and predicted phases of these elements, in the same method. Most of those were relaxed by a learned potential and then loosely by DFT, which in a few left the potential's cell as it was.", "In our tests the cohesive energies of 22 transition metals missed by 0.4 eV per atom on average, and a compound carries its elements' errors in proportion.", "In our tests the cohesive energies of Th to Cm missed by up to 1 eV per atom.", "A label such as Se1 counts that element's sites, in the structure's order.", "The formation energy is relative to bcc Cs, fcc Cu, fcc Th and trigonal Se.", "Our list of phases has no other structure of this formula, so none was compared.", "Thorium has no stable isotope, so this crystal is radioactive.", "r²SCAN+rVV10 puts Cu's and Ag's filled d levels too high, so such a compound's gap is typically 0.6 to 1.1 eV too narrow, and can close."], "values": {"formation_energy_eV_per_atom": -1.562, "energy_above_hull_meV_per_atom": 0, "cohesive_energy_eV_per_atom": 4.79, "band_gap_eV": 1.92, "gap_is_direct": false, "least_direct_gap_eV": 1.96, "density_g_per_cm3": 6.11, "volume_Å3_per_atom": 30.14, "magnetic_order": "none", "formation_energy_with_spin_orbit_eV_per_atom": -1.561, "band_gap_with_spin_orbit_eV": 1.9, "least_direct_gap_with_spin_orbit_eV": 1.95, "dimensions_of_bonding": 3, "is_polar": false, "nearest_neighbours_Å": {"Cu–Se": 2.45, "Th–Se": 2.88, "Cs–Se": 3.58}, "neighbours": {"Cs": "8 Se (2 at 3.58, 4 at 3.65 and 2 at 3.92 Å)", "Cu": "4 Se (2 at 2.45 and 2 at 2.55 Å) [CuSe₄ tetrahedron]", "Th": "6 Se (2 at 2.88 and 4 at 2.91 Å) [ThSe₆ octahedron]", "Se1": "2 Cu at 2.55 Å (112° apart), 2 Th at 2.88 Å and 2 Cs at 3.58 Å", "Se2": "1 Cu at 2.45 Å, 2 Th at 2.91 Å and 3 Cs (2 at 3.65 and 1 at 3.92 Å)"}, "shortest_distances_of_other_pairs_Å": {"Cu–Th": 3.49}, "lowest_mixture_of_other_formulas": [{"formula": "Cs2Th2Se5", "space_group": "Cmce", "share_of_atoms": 0.545, "formation_energy_eV_per_atom": -1.918, "structure_is_from": "Alexandria"}, {"formula": "CsCu2Se2", "space_group": "I4/mmm", "share_of_atoms": 0.227, "formation_energy_eV_per_atom": -0.67, "structure_is_by_analogy": true}, {"formula": "Cu2Th3Se7", "space_group": "P6_3", "share_of_atoms": 0.182, "formation_energy_eV_per_atom": -1.596, "structure_is_by_analogy": true}, {"formula": "Cu", "share_of_atoms": 0.045}], "energy_above_that_mixture_meV_per_atom": -73}, "structure": {"cell": {"a": 4.214, "b": 15.696, "c": 10.936}, "sites": [["Cs", "4c", 0, 0.2584, 0.25], ["Cu", "4c", 0, 0.5337, 0.25], ["Th", "4a", 0, 0, 0], ["Se", "4c", 0, 0.9427, 0.25], ["Se", "8f", 0, 0.3799, 0.5636]], "relaxed_in": "r²SCAN+rVV10", "before_relaxation": {"source": "a calculated one from the Open Quantum Materials Database", "space_group": "Cmcm", "cell": {"a": 4.246, "b": 16.208, "c": 10.981}, "sites": [["Cs", "4c", 0, 0.2562, 0.25], ["Cu", "4c", 0, 0.5293, 0.25], ["Th", "4a", 0, 0, 0], ["Se", "4c", 0, 0.9409, 0.25], ["Se", "8f", 0, 0.3842, 0.5648]]}}, "notes_on_the_results": {"notes": ["Through its 4 Se, Cu shares edges with 4 Th, and corners with 2 Cu (Cu–Se–Cu 112°). Through its 6 Se, Th shares edges with 4 Cu and 2 Th, and corners with 2 Th (Th–Se–Th 144°). That count leaves out Cs.", "The relaxed crystal is itself among the listed phases, one built by analogy with a form of CsCuUSe₃.", "No moments survive from a start with parallel spins.", "The band gap is indirect, from Γ to the zone-boundary point k = (0, 1, 0). The least direct gap lies at the zone-boundary point k = (0, 1, 0). Here k is in the reciprocal axes of the conventional cell."], "on_the_method": {"known_error": "On compounds with a large volume per atom in our tests, it missed measured formation enthalpies by 0.06 eV per atom and volumes by 1.7% on average. Its competing phases and elements may have used any of our builds. Put on one zero, their energies agreed within 0.13 meV per atom in nine of ten, but about one magnetic run in fifty ended in another state."}}, "run_times": {"relaxation_and_ground_state": ["The learned potential PET-MAD, first guess at the structure, which DFT may not use (12 atoms): 19 s on 4 vCPUs (AMD EPYC).", "Our DFT code, r²SCAN+rVV10 single point, 3 runs (12 atoms): from 12 s (20 k-points) to 52 s (120 k-points) on 4 vCPUs (Intel Xeon), summing to 89 s.", "Our DFT code, r²SCAN+rVV10 relaxation (12 atoms, 24 k-points, 5 steps): 32 s on 4 vCPUs (Intel Xeon).", "Our DFT code, r²SCAN+rVV10 single point with band energies (12 atoms, 48 k-points, bands at 49 k-points): 13 s on 16 vCPUs (Intel Xeon).", "Our DFT code, r²SCAN+rVV10 single point with band energies (12 atoms, 48 k-points, bands at 8 k-points): 36 s on 4 vCPUs (Intel Xeon).", "Our DFT code, r²SCAN+rVV10+SOC single point with band energies (12 atoms, 20 k-points, bands at 7 k-points): 8 s on 16 vCPUs (AMD EPYC).", "Together these used 17 vCPU-minutes."]}}